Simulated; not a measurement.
{"material": "amorphous Hf₆₀Al₄₀ oxynitride with 50% N", "nominal_atomic_percent": {"Al": 16.39, "Hf": 24.59, "N": 29.51, "O": 29.51}, "how_its_cells_were_made": "The learned potential PET-MAD-S 1.6 cooled 6 melts of about 100 atoms (starting temperature 4100 to 4500 K) at 91 to 99 K/ps, with its pressure corrected to DFT's, to 45% of their starting temperature, and then to 300 K in a few ps. VASP, in r²SCAN+rVV10 without spin, then relaxed each glass's atoms and volume at 0 K. Springs kept the hot anions from pairing. So fast a quench leaves more disorder than a real glass has, and the composition may really crystallise or unmix.", "cell": "Number 3 of 6. One cell's values scatter about the glass's.", "atoms_in_the_cell": {"Al": 16, "Hf": 25, "N": 30, "O": 29}, "structure": {"method": "A learned potential's quench, last relaxed in r²SCAN+rVV10 by our DFT code.", "cubic_cell_side_angstrom": 10.648, "positions_angstrom": {"Al": [[3.86, 10.09, 10.47], [0.33, 3.12, 3.17], [6.61, 2.66, 4.19], [9.31, 2.66, 5.57], [8.07, 0.07, 4.68], [3.93, 0.17, 7.72], [3.46, 3.08, 4.06], [4.61, 4.68, 5.67], [5.65, 8.92, 1.16], [6.99, 0.34, 1.86], [6.87, 10.0, 7.49], [7.89, 8.06, 2.92], [0.6, 2.74, 8.28], [5.11, 9.3, 5.27], [2.43, 5.42, 8.04], [4.14, 0.77, 2.56]], "Hf": [[10.1, 10.29, 7.04], [10.39, 8.07, 4.65], [1.24, 10.41, 9.81], [5.71, 2.26, 6.94], [9.85, 7.26, 8.13], [8.49, 9.74, 10.32], [0.4, 4.89, 10.41], [2.09, 8.41, 7.29], [7.46, 7.21, 5.94], [2.87, 8.94, 3.06], [2.68, 2.8, 0.35], [5.1, 4.03, 1.79], [0.53, 0.17, 2.18], [8.07, 6.38, 0.11], [0.9, 4.86, 5.68], [5.18, 6.72, 3.64], [3.27, 7.09, 0.2], [9.48, 2.38, 0.79], [8.57, 4.14, 8.17], [6.19, 1.62, 9.95], [2.23, 5.21, 2.65], [8.42, 5.07, 2.96], [5.76, 7.43, 8.85], [0.49, 7.96, 1.22], [5.01, 4.51, 9.25]], "N": [[0.45, 8.93, 8.5], [3.83, 6.38, 8.78], [5.65, 0.37, 8.43], [1.86, 3.9, 9.16], [4.9, 8.55, 10.21], [9.98, 1.7, 2.65], [0.74, 8.96, 3.1], [4.83, 2.99, 10.61], [10.28, 3.56, 6.89], [6.33, 5.72, 10.03], [1.23, 6.68, 10.41], [3.53, 5.13, 0.9], [8.02, 7.93, 9.47], [7.89, 1.11, 0.43], [5.19, 0.14, 1.15], [10.29, 9.75, 0.5], [4.06, 4.97, 3.65], [9.16, 8.39, 6.46], [9.37, 5.58, 9.41], [0.98, 3.9, 1.54], [6.89, 3.02, 8.68], [2.38, 9.23, 0.72], [1.05, 6.49, 7.26], [6.89, 3.82, 2.84], [1.72, 3.56, 4.25], [3.78, 2.54, 2.33], [4.97, 2.84, 5.03], [7.4, 9.19, 1.5], [6.16, 8.34, 7.05], [9.46, 0.86, 5.57]], "O": [[2.19, 7.11, 2.21], [0.79, 1.45, 0.42], [7.11, 1.04, 3.47], [7.54, 2.88, 5.72], [3.05, 1.01, 10.16], [3.8, 1.83, 7.28], [9.92, 3.02, 9.5], [6.46, 8.29, 4.27], [9.36, 7.05, 1.74], [8.82, 9.34, 3.82], [4.52, 10.22, 3.8], [0.68, 0.99, 8.17], [0.72, 6.26, 4.25], [4.52, 7.91, 2.04], [6.6, 0.01, 5.82], [9.04, 4.4, 1.14], [8.65, 6.79, 4.2], [3.83, 7.88, 4.59], [2.41, 0.36, 2.8], [1.01, 9.22, 5.85], [5.2, 4.25, 7.28], [2.95, 9.72, 8.75], [8.29, 5.81, 7.09], [8.42, 10.46, 8.31], [5.92, 5.88, 5.34], [3.76, 9.64, 6.44], [6.91, 6.5, 2.3], [9.69, 3.94, 4.22], [2.88, 4.87, 6.34]]}}, "density": {"method": "The volume that VASP's r²SCAN+rVV10 gave after the learned potential's quench.", "known_error": "It was 4% from the measured density (root mean square) in 45 oxide glasses and dense films.", "g_per_cm3": 7.95}, "thermal_conductivity": {"method": "Calculated by the harmonic theory of Allen and Feldman, in r²SCAN+rVV10 without spin, by our plane-wave PAW DFT code. That relaxed the cell's atoms again at its volume, to 0.003 eV/Å, and found its force constants by perturbation theory, at 500 eV and Γ. They were interpolated to 4×4×4 wavevectors, with the long-ranged forces of the Born charges. A mode's diffusivity sums its couplings to the others by the heat flux, and we gave that sum's delta function a Gaussian's standard deviation of 1.3 meV, which is four spacings of the lower half of the modes. The modes have Bose–Einstein statistics, and the structure is frozen at every temperature. Anharmonicity, the long free paths of sound waves, any electrons' heat and a film's interfaces are left out.", "known_error": "It usually reads low, and it failed its check on films. For about 55 bulk oxide glasses at room temperature, it gave a median 0.8 of the measured value, and 0.65 to 1.1 for eight in ten. About a quarter of those were measured as diffusivities, which we multiplied by our own heat capacities. For 19 oxide and nitride films the median was 0.8 too, but that range was 0.5 to 1.6, and it predicted the changes between one laboratory's films no better than assuming none. In–Zn and In–Ga–Zn oxides read 0.45 to 0.75, and no oxide of Hf or Zr could be checked. Other temperatures are nearly unchecked, and the cold values can be much lower still, as Si₃N₄'s was at 100 K.", "at_300_k_w_per_m_k": 0.752, "along_x_y_and_z_at_300_k_w_per_m_k": [0.729, 0.766, 0.761], "by_temperature_w_per_m_k": {"100 K": 0.325, "150 K": 0.469, "200 K": 0.589, "250 K": 0.682, "300 K": 0.752, "400 K": 0.844, "500 K": 0.897, "600 K": 0.93}}, "dielectric_response": {"method": "Perturbation theory in r²SCAN+rVV10 by our DFT code, on a shifted 2×2×2 mesh, with the ions' part from the harmonic modes at Γ. One soft mode can dominate that part in a cell.", "known_error": "These weren't themselves checked against measurements. In 356 oxide cells both constants were a median 2% above those of a method in VASP, whose static constant erred by about 25% against measured oxides. That one was 1.6 to 1.8 times too high for five of nine films with much La or Zr, and only 0.4 to 0.6 of the four highest measured constants, those of Nb₂O₅, SrTa₂O₆, LaLuO₃ and a bismuth borate.", "electronic_dielectric_constant": 5.19, "static_dielectric_constant": 18.0, "mean_born_charges_e": {"Al": 2.94, "Hf": 4.58, "N": -3.01, "O": -2.46}}, "run_times": ["r²SCAN+rVV10 relaxation, perturbation theory with a field and Allen–Feldman sums in our DFT code (100 atoms): 688 s on 16 vCPUs (AMD EPYC)."]}